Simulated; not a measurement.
{"formula": "FeRh3Ir4", "space_group": "C2/m", "property": "Bader charges", "method": {"name": "r²SCAN, with Bader's analysis of the density", "program": "our DFT code", "known_error": "In our tests on over 100 crystals, our DFT code's and VASP's mean charges of an element differed by 0.01 e in the median, and by about 0.3 e at most, in perchlorates, where our DFT code's match a calculation with all the electrons."}, "notes": ["Sites are numbered by element in the order of the structure's list, and are given only where an element's atoms differ by 0.05 e or more.", "A Bader charge is not an oxidation state: in a salt it's usually smaller, and in an alloy it also counts how the atoms share the space.", "Our own script averages the atoms' charges, and gives any maximum of the density on a bond between two like atoms of a non-metal or metalloid to those atoms.", "Electrons between the atoms, as in an electride, count as an atom's unless the density has a maximum there.", "The values leave out spin–orbit coupling.", "The remaining notes are on the crystal's structure and ground state.", "r²SCAN puts the magnetic metals Cr, Fe and Co too low in energy beside many of their compounds, so one that has been made can seem unstable, most of all where that element is among its competing phases.", "r²SCAN can give a metal moments that are too large, or that the real one lacks, and can choose the wrong order."], "structure": {"cell": {"a": 18.11, "b": 2.704, "c": 4.673, "beta": 104.55}, "sites": [["Fe", "2a", 0, 0, 0], ["Rh", "2d", 0, 0.5, 0.5], ["Rh", "4i", 0.2489, 0, 0.2496], ["Ir", "4i", 0.1246, 0, 0.4617], ["Ir", "4i", 0.3772, 0, 0.04]], "relaxed_in": "r²SCAN", "starting_structure": "a calculated one from the Alexandria database"}, "values": {"mean_charges_e": {"Fe": 0.8, "Rh": 0.03, "Ir": -0.22}, "charges_of_unlike_sites_e": {"Rh1": -0.11, "Rh2": 0.1, "Ir1": -0.17, "Ir2": -0.27}, "mean_basin_volumes_Å3": {"Fe": 9.7, "Rh": 13.5, "Ir": 15.2}}, "ground_state": {"method": "r²SCAN", "program": "our DFT code", "energy_above_hull_meV_per_atom": 26, "magnetic_order": "antiferromagnetic"}, "run_times": {"this_property": ["Our DFT code, r²SCAN single point with Bader charges (16 atoms, 480 k-points, spin-polarised): 64 s on 16 vCPUs (AMD EPYC)."]}}